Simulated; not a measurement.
{"formula": "NH4LiSO4", "space_group": "Pna2_1", "property": "spin–orbit splittings at the band edges", "method": {"name": "r²SCAN with spin–orbit coupling", "program": "dft", "known_error": "In our tests on 11 semiconductors with no atom heavier than tellurium, r²SCAN's split-off energies were typically 5% under the measured ones (in Carrier and Wei, arXiv:cond-mat/0403409), while its gaps are usually too narrow, and its spin splittings have had only one test against measurement (Sakano et al., arXiv:1205.3005)."}, "notes": ["The bands, and so the gap, were made self-consistent with spin–orbit coupling, with no atom moved.", "The remaining notes are on the crystal's structure and ground state.", "The gap in r²SCAN is typically 20 to 30% too narrow, by our tests."], "values": {"r²SCAN_gap_without_the_coupling_eV": 5.97, "r²SCAN_gap_with_the_coupling_eV": 5.97, "valence_top_at": "Γ", "conduction_bottom_at": "Γ", "valence_spin_splitting_meV": 0, "valence_spin_splitting_coefficient_α_eV_Å": "under 0.05", "conduction_spin_splitting_meV": 0, "conduction_spin_splitting_coefficient_α_eV_Å": "under 0.05"}, "structure": {"cell": {"a": 8.744, "b": 9.087, "c": 5.27}, "sites": [["Li", "4a", 0.1827, 0.0876, 0], ["N", "4a", 0.0037, 0.279, 0.4853], ["H", "4a", 0.0089, 0.8229, 0.9063], ["H", "4a", 0.0305, 0.2682, 0.6732], ["H", "4a", 0.093, 0.333, 0.3957], ["H", "4a", 0.0961, 0.6615, 0.9604], ["S", "4a", 0.203, 0.919, 0.4974], ["O", "4a", 0.035, 0.9091, 0.4973], ["O", "4a", 0.2303, 0.2825, 0.8949], ["O", "4a", 0.2422, 0.4426, 0.2619], ["O", "4a", 0.2479, 0.5461, 0.8393]], "relaxed_in": "r²SCAN", "starting_structure": "a calculated one from the Materials Project"}, "ground_state": {"method": "r²SCAN", "program": "dft", "energy_above_hull_meV_per_atom": 0, "magnetic_order": "none"}, "notes_on_the_results": {"notes": ["Without the coupling, neither edge is a threefold level that lies clear of the other bands, so no split-off energy is given.", "Spins at the valence edge: the band's two branches lie within 1 meV of each other. Near Γ they have no splitting that is linear in k, or one with a coefficient under 0.05 eV Å. The fit gives about 0.010, which is too small to be resolved here.", "Spins at the conduction edge: the band's two branches lie within 1 meV of each other. Near Γ they have no splitting that is linear in k, or one with a coefficient under 0.05 eV Å."]}, "run_times": {"this_property": ["r²SCAN+SOC single point with band energies (44 atoms, 24 k-points, with a search for the band edges over many further k-points): 2.3 min on 16 vCPUs (AMD EPYC)."]}}